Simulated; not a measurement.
{"formula": "Zr6FeNi", "space_group": "Amm2", "property": "Bader charges", "method": {"name": "r²SCAN, with Bader's analysis of the density", "program": "our DFT code", "known_error": "In our tests on over 100 crystals, our DFT code's and VASP's mean charges of an element differed by 0.01 e in the median, and by about 0.3 e at most, in perchlorates, where our DFT code's match a calculation with all the electrons."}, "notes": ["Sites are numbered by element in the order of the structure's list, and are given only where an element's atoms differ by 0.05 e or more.", "A Bader charge is not an oxidation state: in a salt it's usually smaller, and in an alloy it also counts how the atoms share the space.", "Our own script averages the atoms' charges, and gives any maximum of the density on a bond between two like atoms of a non-metal or metalloid to those atoms.", "Electrons between the atoms, as in an electride, count as an atom's unless the density has a maximum there.", "The remaining notes are on the crystal's structure and ground state.", "r²SCAN puts the magnetic metals Cr, Fe and Co too low in energy beside many of their compounds, so one that has been made can seem unstable, most of all where that element is among its competing phases.", "r²SCAN can give a metal moments that are too large, or that the real one lacks, and can choose the wrong order."], "structure": {"cell": {"a": 9.015, "b": 3.268, "c": 10.903}, "sites": [["Zr", "2a", 0, 0, 0], ["Zr", "2b", 0.5, 0, 0.1533], ["Zr", "4c", 0.195, 0, 0.7111], ["Zr", "4c", 0.3043, 0, 0.4416], ["Fe", "2a", 0, 0, 0.3079], ["Ni", "2b", 0.5, 0, 0.8495]], "relaxed_in": "r²SCAN", "starting_structure": "a calculated one from the Open Quantum Materials Database"}, "values": {"mean_charges_e": {"Zr": 0.63, "Fe": -1.86, "Ni": -1.91}, "charges_of_unlike_sites_e": {"Zr1": 0.7, "Zr2": 0.72, "Zr3": 0.6, "Zr4": 0.57}, "mean_basin_volumes_Å3": {"Zr": 19.7, "Fe": 21.4, "Ni": 21.0}}, "ground_state": {"method": "r²SCAN", "program": "our DFT code", "energy_above_hull_meV_per_atom": 46, "magnetic_order": "antiferromagnetic"}, "run_times": {"this_property": ["Our DFT code, r²SCAN single point with Bader charges (16 atoms, 264 k-points, spin-polarised): 91 s on 16 vCPUs (AMD EPYC)."]}}